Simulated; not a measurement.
{"formula": "Na5NbO5", "space_group": "C2/c", "property": "spin–orbit splittings at the band edges", "method": {"name": "r²SCAN with spin–orbit coupling", "program": "dft", "known_error": "In our tests on 11 semiconductors with no atom heavier than tellurium, r²SCAN's split-off energies were typically 5% under the measured ones (in Carrier and Wei, arXiv:cond-mat/0403409), while its gaps are usually too narrow, and its spin splittings have had only one test against measurement (Sakano et al., arXiv:1205.3005)."}, "notes": ["The bands, and so the gap, were made self-consistent with spin–orbit coupling, with no atom moved.", "The crystal has an inversion, which with time reversal keeps every level twofold, so no band's spins are split.", "The remaining notes are on the crystal's structure and ground state.", "In a wide-gap oxide of Ti, V, Nb, Ta, Mo or W, the gap in r²SCAN is typically 0 to 15% below the measured edge of absorption, by our tests."], "caution": "The crystal's structure or ground state is in some doubt; see the notes after the results.", "structure": {"cell": {"a": 6.268, "b": 10.183, "c": 9.991, "beta": 106.73}, "sites": [["Na", "4e", 0, 0.1689, 0.25], ["Na", "8f", 0.1656, 0.3416, 0.0783], ["Na", "8f", 0.1707, 0.1147, 0.5498], ["Nb", "4e", 0, 0.5918, 0.25], ["O", "4e", 0, 0.406, 0.25], ["O", "8f", 0.132, 0.3295, 0.6182], ["O", "8f", 0.2027, 0.1072, 0.1044]], "relaxed_in": "r²SCAN", "starting_structure": "a measured one from the Crystallography Open Database"}, "values": {"r²SCAN_gap_without_the_coupling_eV": 3.14, "r²SCAN_gap_with_the_coupling_eV": 3.14, "valence_top_at": "Γ", "conduction_bottom_at": "Γ", "valence_spin_splitting_meV": 0, "valence_spin_splitting_coefficient_α_eV_Å": 0, "conduction_spin_splitting_meV": 0, "conduction_spin_splitting_coefficient_α_eV_Å": 0}, "ground_state": {"method": "r²SCAN", "program": "dft", "energy_above_hull_meV_per_atom": 0, "magnetic_order": "none"}, "notes_on_the_results": {"notes": ["Without the coupling, neither edge is a threefold level that lies clear of the other bands, so no split-off energy is given.", "The remaining notes are on the crystal's structure and ground state.", "Learned potentials relaxed some other structures of this formula and put them higher, and DFT didn't calculate them, so one may still be lower."]}, "run_times": {"this_property": ["r²SCAN+SOC single point with band energies (22 atoms, 45 k-points, with a search for the band edges over many further k-points): 25 s on 16 vCPUs (AMD EPYC)."]}}